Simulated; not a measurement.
{"property": "migration barrier of a dopant or an impurity", "host": "SnO2", "host_structure": "rutile", "guest": "Br", "defect": "interstitial Br", "charge": -1, "unpaired_electrons": 0, "choice_of_charge": "A rough first look in r²SCAN tried the charges +1 and −1. This one was taken as the usual ion. It needn't be the stable one at a given Fermi level.", "definition": "The highest point of the lowest path that was found on which the guest can travel without end in at least one direction, counted from the defect's lowest form (a form is a relaxed local minimum), at a fixed charge and spin. As for diffusion in equilibrium, the path needn't pass through that form, though a guest that starts there has to get out of it first. The guest may take a host atom's site while that atom stays beside it (within 3.3 Å for the lowest form, unless the path has a lower one, and about 4.7 Å on the way, or 0.3 Å more in the larger cell). It leaves out the energy to form the defect, and any trapping at others.", "method": "Plane-wave PAW DFT in our DFT code, on the host's r²SCAN lattice, with the supercell fixed and all atoms free. Forms were relaxed from many starts and joined by climbing-image elastic bands, in r²SCAN at 420 eV, in 72 sites with one mean-value k-point. The search then went on from its low forms and hops in 270 sites with one mean-value k-point. In all it took 81 relaxations and 60 bands in r²SCAN. r²SCAN's barrier is from single points on the deciding structures, at 520 eV with 2×2×2 k-points. HSE06's adds to each of those the change from r²SCAN to HSE06 in the 72-site cell, where both relaxed the forms and the bands. HSE06 had no search of its own. The barrier has no spin polarisation. Single points at 420 eV, with the searches' k-points, then tested the lowest form and the highest saddle against r²SCAN's triplet and, if that lay under 2.5 eV above, against a start with opposite spins. Warnings about magnetism can come from those. A charged cell has a uniform background, and no correction, which would nearly cancel in a barrier. There is no zero-point, thermal, spin–orbit or added dispersion term.", "known_errors": "Against measured barriers of interstitials, r²SCAN missed 13 in covalent semiconductors, mostly silicon, by 0.11 eV on average (at worst 0.75 too low); 5 of H, Li and He in TiO₂, SnO₂ and In₂O₃ by 0.42 eV on average (at worst 1.15 too low); and 10 loosely measured ones, most in nitrides, by 0.43 eV on average (at worst 1.15 too low). HSE06 did about as well. None was of a halogen or in HfO₂, ZrO₂ or Al₂O₃, and a measured barrier can include trapping or be along a harder direction. The search can miss a lower form or path. A second one, with other random starts and twice the effort, moved 3 of 97 barriers by over 0.1 eV. VASP, on the same structures, came within 0.02 eV of 18 r²SCAN barriers of closed-shell defects in hosts with a gap, on average, and 0.11 at worst.", "doubts": ["Some of these results are doubtful; see the notes after them."], "migration_barrier_eV": {"r2SCAN": 0.11, "HSE06": 0.15}, "r2SCAN_barrier_is_for_travel": "along [0 0 1]", "directions": {"about": "These are r²SCAN's as relaxed, and those by extent count from form A. Directions and planes are in the conventional cell, and stand for their equivalents, which together may span more dimensions than one path does. All but the lowest had a lighter search, and so are upper bounds.", "r2SCAN_barriers_by_extent_of_travel_eV": {"along [0 0 1]": 0.1, "in all three dimensions": 0.48}}, "path": {"about": "Structures and energies here are r²SCAN's as relaxed, before the final single points, and energies count from form A. A letter stands for all of a form's copies by symmetry, and a hop may be taken either way. Up to five of the lowest forms are listed, with those on the path. Other atoms than those named may lie well off their sites.", "forms": {"A": {"r2SCAN_energy_eV": 0.0, "is": "Br between the sites, with a displaced O atom 2.5 Å from it. Nearest to the guest are 1 Sn at 2.42 Å, 6 O at 2.49 to 2.71 Å and 3 Sn at 2.66 to 2.85 Å."}, "B": {"r2SCAN_energy_eV": 0.02, "is": "Br between the sites. Nearest to the guest are 4 O at 2.51 to 2.52 Å, 4 Sn at 2.59 to 2.62 Å and at least 4 O at 2.96 to 2.98 Å."}, "C": {"r2SCAN_energy_eV": 0.3, "is": "Br 0.5 Å from a site of O, with a displaced O atom 2.9 Å from it. Nearest to the guest are 3 Sn at 2.47 to 2.51 Å and 8 O at 2.83 to 3.05 Å."}, "D": {"r2SCAN_energy_eV": 0.68, "is": "Br between the sites. Nearest to the guest are 2 O at 1.92 to 2.08 Å."}, "E": {"r2SCAN_energy_eV": 0.84, "is": "Br between the sites. Nearest to the guest are 2 O at 1.92 to 2.02 Å."}}, "hops": [{"hop": 1, "between": ["B", "A"], "largest_moves": "Br by 1.0 Å", "r2SCAN_energies_along_it_eV": [0.02, 0.1, 0.05, 0.01, 0.0], "is_the_highest": true}], "a_sequence_of_hops_that_repeats": [1, 1], "at_the_highest_saddle": "Nearest to the guest are 2 Sn at 2.47 to 2.55 Å, 4 O at 2.50 to 2.56 Å, 2 Sn at 2.77 to 2.78 Å and 3 O at 2.89 to 2.95 Å."}, "r2SCAN_as_relaxed_by_sites_in_the_supercell_eV": {"72": 0.09, "270": 0.1, "72, for the larger cell's form and saddle": 0.07}, "structures": {"about": "The cells are the host's r²SCAN ones. The atoms are those within 4.5 Å of the guest, in Å from it, as r²SCAN relaxed them. The saddle needn't lie beside the lowest form.", "space_group": "P4_2/mnm (136)", "conventional_cell_ang": [[4.76, 0.0, 0.0], [0.0, 4.76, 0.0], [0.0, 0.0, 3.2]], "supercell_ang": [[14.28, 0.0, 0.0], [0.0, 14.28, 0.0], [0.0, 0.0, 16.002]], "lowest_form": ["Br 0.00 0.00 0.00", "Sn 0.63 -2.34 0.01", "O -2.24 -1.08 0.02", "O 2.17 1.50 0.01", "O -0.62 1.99 -1.61", "O -0.61 1.98 1.64", "Sn -2.11 0.31 -1.59", "Sn -2.12 0.31 1.61", "O 1.65 -1.36 -1.65", "O 1.64 -1.35 1.68", "Sn 0.45 2.82 0.01", "O -2.86 1.40 0.01", "Sn 2.88 0.33 -1.59", "Sn 2.88 0.33 1.61", "O -1.01 -0.59 -3.13", "O -1.01 -0.59 3.16", "O -0.45 -3.00 -1.58", "O -0.45 -3.00 1.61", "Sn 0.48 -2.05 -3.18", "O 3.79 -0.59 0.01", "Sn 0.48 -2.05 3.20", "O 1.87 1.23 -3.15", "O 1.87 1.23 3.18", "O 2.01 -3.70 0.01", "Sn 0.42 2.73 -3.18", "Sn 0.42 2.73 3.21", "O 1.38 3.69 -1.61", "O -3.73 -0.91 -1.83", "O 1.38 3.69 1.63", "O -3.73 -0.90 1.86", "O -0.99 4.27 0.01", "O -2.84 1.31 -3.23"], "highest_saddle": ["Br 0.00 0.00 0.00", "Sn -2.36 -0.24 0.68", "O 2.05 1.03 -1.00", "O -1.15 2.12 0.76", "Sn 0.19 2.37 -0.93", "O -1.69 -1.56 -1.11", "O 1.46 -1.97 0.73", "Sn 2.68 -0.17 0.67", "Sn 0.17 -2.61 -0.94", "O -1.32 -1.16 2.30", "O 1.68 0.79 2.26", "O -0.74 1.31 -2.53", "O 1.10 -1.59 -2.51", "Sn 0.18 2.31 2.27", "O -3.12 0.75 -0.94", "Sn -2.20 -0.22 -2.54", "Sn 0.24 -2.57 2.28", "O 1.22 3.16 0.67", "O -0.72 -3.48 0.69", "Sn 2.62 -0.14 -2.54", "O 3.55 -1.11 -0.95", "O -3.16 0.72 2.29", "O -0.73 1.30 3.85", "O -3.76 -1.65 0.69", "O -1.17 3.87 -1.05", "O 1.13 3.18 -2.57", "O 1.14 -1.61 3.87", "O 3.57 -1.05 2.30", "O 4.14 1.27 0.70", "Sn -2.17 -0.18 3.87", "O -0.64 -3.58 -2.58", "O -1.26 -1.11 -4.15", "O 1.64 -4.06 -0.96"]}, "notes_on_the_results": {"doubts": ["In r²SCAN a form with the displaced host atom further from the guest, or the host further rearranged, lies up to 0.5 eV below the lowest compact form. It isn't the zero here, so the barrier may be too low by that much, or the defect may break up before it travels."]}, "warnings_in_any_run_including_those_set_aside": {"cutoff_below_recommended": "The cutoff of 420 eV is below the recommended 500 eV.", "neb_end_point": "The first end point is at least 0.008 eV higher than another geometry on the same side of the energy maximum, so the barrier from this end point is underestimated.", "barrier_in_doubt": "The path is highest at an end point, so it has no barrier, to the accuracy of force_tolerance.", "lost_moment": "An atom or the cell lost its initial magnetic moment."}, "run_times": ["a first look at one charge, with several r²SCAN relaxations side by side, in our DFT code (73 atoms): 153 s on 16 vCPUs (AMD EPYC).", "a stretch of the search, which is many r²SCAN relaxations and elastic bands, in our DFT code, 2 runs (73 to 271 atoms): 4,576 to 4,852 s each on 16 vCPUs (AMD EPYC).", "r²SCAN single point, in our DFT code, 2 runs (73 atoms): 16 to 25 s each on 16 vCPUs (AMD EPYC).", "r²SCAN single point, at the higher cutoff and on the finer mesh, in our DFT code, 3 runs (271 atoms): 365 to 411 s each on 16 vCPUs (AMD EPYC).", "relaxations in r²SCAN and then in HSE06, in our DFT code, 2 runs (73 atoms): 57 s each on 16 vCPUs (AMD EPYC).", "elastic bands in r²SCAN and then in HSE06, with their ends' relaxations, in our DFT code (73 atoms): 250 s on 16 vCPUs (AMD EPYC).", "HSE06 single point, in our DFT code (73 atoms): 43 s on 16 vCPUs (AMD EPYC).", "r²SCAN single points that test a closed shell against spin-polarised states, in our DFT code (271 atoms): 789 s on 16 vCPUs (AMD EPYC).", "r²SCAN and HSE06 single points that test a closed shell against spin-polarised states, in our DFT code, 2 runs (73 atoms): 267 to 291 s each on 16 vCPUs (AMD EPYC)."]}